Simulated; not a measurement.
{"formula": "CdO", "space_group": "F-43m", "property": "surface energy and work function", "of": {"face": "(1 0 0)", "termination": "half a plane of Cd, with O at 1.27 Å beneath it as cut"}, "method": {"name": "r²SCAN on a slab", "program": "dft", "known_error": "In our r²SCAN tests, work functions were 0.2 eV too low on average and up to 0.7 (37 faces of 16 crystals), and five elements' mean surface energies within 21% of measurement; compounds' are untested."}, "notes": ["The surface stress is rough: in our test on one face of a metal, it went from 0.8 to 1.9 N/m with the mesh and the thickness.", "The cut leaves half of one plane on each side, and a face that ends in a whole plane can have very different values.", "The cut breaks 15.5 Cd–O (2.20 Å) bonds per nm², for the two new faces together.", "The slab is bare and stoichiometric. A learned potential (PET-OMat) chose its cut and starting positions, from which r²SCAN relaxed it. A reconstruction may have been missed, and no other thickness was tried.", "The remaining notes are on the crystal's structure and ground state.", "The gap of an oxide of Zn, Cd, In or tetravalent Sn in r²SCAN is often half the real one."], "caution": "Some of these results are doubtful; see the notes after them.", "structure": {"cell": {"a": 5.072}, "sites": [["Cd", "4a", 0, 0, 0], ["O", "4c", 0.25, 0.25, 0.25]], "relaxed_in": "r²SCAN", "starting_structure": "a calculated one from the Open Quantum Materials Database", "slab": {"atoms": 24, "thickness_A": 15.2, "surface_cell": {"a": 5.07, "b": 5.07, "gamma": 90.0}}}, "values": {"surface_energy_J_per_m2": 1.39, "work_function_eV": null, "tensile_surface_stress_averaged_over_directions_N_per_m": -0.6, "outer_atoms_move_out_from_slab_middle_A": {"Cd": -0.73}}, "measured": ["Measured on CdO (Fm-3m): mean surface energy 0.5 J/m² (rough surface enthalpy from heat of dissolution of powder, heat of solution calorimetry)."], "ground_state": {"method": "r²SCAN", "program": "dft", "energy_above_hull_meV_per_atom": 93, "magnetic_order": "none"}, "notes_on_the_results": {"notes": ["The crystal has next to no gap, but the slab has one of 0.64 eV, and its Fermi level is taken at the middle of that. So its levels are unreliable, and aren't given as values.", "The remaining notes are on the crystal's structure and ground state.", "The crystal lies 93 meV per atom above another structure of this formula, a measured one (COD 9006671) in space group Fm-3m."]}, "run_times": {"this_property": ["The learned potential PET-OMat, first guess at the structure, which DFT may not use (2 atoms): 6 s on 4 vCPUs (AMD EPYC).", "The learned potential PET-OMat, screening and relaxations of candidate slabs, 3 runs (at most 112 atoms): from 30 s (1 face) to 2.4 min (7 faces) on 16 vCPUs (AMD EPYC), summing to 3.7 min.", "r²SCAN relaxation in a fixed cell, 3 runs (cell with vacuum): from 10 s (10 atoms, 121 k-points, 5 steps) to 31 s (18 atoms, 88 k-points, 3 steps) on 16 vCPUs (Intel Xeon), summing to 64 s.", "r²SCAN single point, 2 runs (cell with vacuum): 28 s (24 atoms, 121 k-points) and 50 s (18 atoms, 176 k-points) on 16 vCPUs (Intel Xeon).", "r²SCAN single point, 4 runs: from 21 s (10 atoms, 256 k-points, cell with vacuum) to 97 s (2 atoms, 6,512 k-points) on 4 vCPUs (Intel Xeon), summing to 3.6 min.", "r²SCAN single point with band energies, 2 runs (cell with vacuum): 32 s (24 atoms, 121 k-points, bands at 17 k-points) and 75 s (18 atoms, 176 k-points, bands at 37 k-points) on 16 vCPUs (Intel Xeon).", "Together these used 2.3 vCPU-hours.", "These runs were for 3 cuts of its faces together."]}}